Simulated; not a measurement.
{"formula": "Cu3PSe4", "space_group": "I-42m", "property": "Seebeck coefficient against doping and temperature", "of": {"carriers": "electrons"}, "method": {"name": "Boltzmann equation at a constant relaxation time, on r²SCAN's bands with spin–orbit coupling", "program": "The DFT code and BoltzTraP2 26.3.1", "known_error": "In our tests on 18 doped crystals with gaps under 1 eV in r²SCAN, it missed 76 measured coefficients by 24 μV/K in the median, and nine in ten by under 100."}, "notes": ["BoltzTraP2 interpolated the bands from 250 k-points that symmetry leaves distinct, and misses further points near the edges by about 2 meV.", "The undoped values hang on the gap, and the coefficient above all on the assumption that electrons and holes have the same relaxation time.", "Each mass is that of one parabolic band with as many electrons and the same conductivity or Seebeck coefficient. Those are of the electrons alone, and count the undoped crystal's own among them.", "The values without an axis are for grains of all orientations side by side.", "While one sign of carrier conducts, the coefficient depends on how the relaxation time changes with energy, and not on its length. The second set of values has scattering in proportion to the density of states, which in doped crystals missed measurements by more, nearly always falling short, and sometimes had the wrong sign.", "Doping only moves the Fermi level in the static crystal's bands, which is crude at 10²¹ per cm³. Phonon drag and polarons are left out, and whether the crystal can be so doped or so heated isn't calculated.", "The remaining notes are on the crystal's structure and ground state.", "r²SCAN puts Cu's and Ag's filled d levels too high, so such a compound's gap is typically 0.6 to 1.1 eV too narrow, and can close."], "caution": "Some of these results are doubtful; see the notes after them.", "values": {"net_doping_per_cm3": [1e+18, 1e+19, 1e+20, 1e+21], "seebeck_coefficient_microvolt_per_K": {"300 K": [-415, -243, -90, -32], "600 K": [-63, -203, -161, -71], "900 K": [-7, -43, -177, -102]}, "seebeck_coefficient_with_scattering_by_density_of_states_microvolt_per_K": {"300 K": [-365, -188, -44, 14], "600 K": [-196, -214, -93, 9], "900 K": [-135, -142, -122, -10]}, "seebeck_coefficient_by_axis_microvolt_per_K": {"a": {"300 K": [-418, -245, -92, -39], "600 K": [-94, -221, -168, -80], "900 K": [-41, -77, -193, -110]}, "c": {"300 K": [-406, -239, -84, 5], "600 K": [11, -156, -142, -23], "900 K": [80, 44, -125, -54]}}, "conductivity_over_relaxation_time_1e18_per_ohm_m_s": {"300 K": [0.081, 0.76, 6.6, 33], "600 K": [0.69, 0.96, 5.8, 33], "900 K": [2.8, 2.9, 5.5, 31]}, "conductivity_over_relaxation_time_by_axis_1e18_per_ohm_m_s": {"a": {"300 K": [0.087, 0.82, 7.2, 43], "600 K": [0.72, 1.0, 6.5, 42], "900 K": [3.0, 3.1, 6.3, 40]}, "c": {"300 K": [0.069, 0.64, 5.3, 15], "600 K": [0.62, 0.8, 4.4, 15], "900 K": [2.4, 2.4, 3.9, 14]}}, "undoped_seebeck_coefficient_microvolt_per_K": {"300 K": -138, "600 K": -37, "900 K": -2}, "undoped_seebeck_coefficient_with_scattering_by_density_of_states_microvolt_per_K": {"300 K": -269, "600 K": -187, "900 K": -134}, "undoped_seebeck_coefficient_by_axis_microvolt_per_K": {"a": {"300 K": -174, "600 K": -70, "900 K": -37}, "c": {"300 K": -60, "600 K": 37, "900 K": 84}}, "undoped_conductivity_over_relaxation_time_1e18_per_ohm_m_s": {"300 K": 0.02, "600 K": 0.67, "900 K": 2.8}, "undoped_conductivity_over_relaxation_time_by_axis_1e18_per_ohm_m_s": {"a": {"300 K": 0.021, "600 K": 0.7, "900 K": 3.0}, "c": {"300 K": 0.019, "600 K": 0.62, "900 K": 2.4}}, "undoped_carriers_of_each_sign_per_cm3": {"300 K": 1.7e+17, "600 K": 6.4e+18, "900 K": 3.2e+19}, "fermi_level_above_the_conduction_band_bottom_eV": {"300 K": [-0.07, 0.0, 0.1, 0.34], "600 K": [-0.09, -0.06, 0.07, 0.33], "900 K": [-0.08, -0.07, 0.03, 0.3]}, "conductivity_mass_in_electron_masses": {"300 K": [0.36, 0.37, 0.43, 0.85], "600 K": [0.44, 0.44, 0.49, 0.86], "900 K": [0.55, 0.55, 0.59, 0.9]}, "seebeck_mass_in_electron_masses": {"300 K": [0.64, 0.64, 0.68, 1.1], "600 K": [0.7, 0.7, 0.74, 1.2], "900 K": [0.82, 0.82, 0.85, 1.2]}, "highest_power_factor_over_relaxation_time_1e10_W_per_m_K2_s": {"300 K": 5.8, "600 K": 16, "900 K": 32}, "doping_at_that_power_factor_per_cm3": {"300 K": 4e+19, "600 K": 1e+21, "900 K": 1e+21}, "seebeck_coefficient_at_that_power_factor_microvolt_per_K": {"300 K": -140, "600 K": -71, "900 K": -102}, "with_a_coefficient_of_at_least_100_microvolt_per_K": {"highest_power_factor_over_relaxation_time_1e10_W_per_m_K2_s": {"600 K": 15}, "doping_at_that_power_factor_per_cm3": {"600 K": 2e+20}, "seebeck_coefficient_at_that_power_factor_microvolt_per_K": {"600 K": -130}}, "gap_of_these_bands_eV": 0.23}, "structure": {"cell": {"a": 5.497, "c": 10.826}, "sites": [["Cu", "2a", 0, 0, 0], ["Cu", "4d", 0, 0.5, 0.25], ["P", "2b", 0, 0, 0.5], ["Se", "8i", 0.239, 0.239, 0.3767]], "relaxed_in": "r²SCAN", "starting_structure": "a calculated one from the Open Quantum Materials Database"}, "ground_state": {"method": "r²SCAN", "program": "dft", "energy_above_hull_meV_per_atom": 0, "magnetic_order": "none"}, "notes_on_the_results": {"notes": ["The undoped crystal's own electrons and holes change the coefficient by 10 μV/K or more up to 10¹⁸ per cm³ at 300 K, up to 10¹⁹ at 600 K and up to 10²⁰ at 900 K, and the second set's often at heavier doping and lower temperature too. Those values hang on the gap, and on giving electrons and holes the same relaxation time. r²SCAN usually makes a gap too narrow. HSE06 gives these bands a gap of 0.89 eV.", "The bands have a gap of 0.23 eV, against a gap of 0.28 eV without spin–orbit coupling.", "Within 0.3 eV of their bottom, the conduction bands have minima at the zone-boundary point k = (0.5, 0.5, 0) (2 valleys) and at Γ (one valley). Here k is in the reciprocal axes of the conventional cell. Valleys with a barrier of under 15 meV between them count as one.", "The highest power factor is sought among the dopings of 10¹⁷ to 10²¹ per cm³ that give the coefficient the carriers' own sign, and leave the Fermi level within 0.5 eV of the gap. At 600 and 900 K it is still rising at one of those limits. At 600 K its coefficient is under 100 μV/K in size, so the carriers' own conduction of heat would leave a poor thermoelectric."]}, "run_times": {"this_property": ["r²SCAN+SOC single point with band energies, 4 runs (8 atoms, 147 k-points): from 13 s (bands at 12 k-points) to 34 s (bands at 133 k-points) on 16 vCPUs (AMD EPYC), summing to 94 s.", "BoltzTraP2, band interpolation and Boltzmann transport (8 atoms, 14 bands, 250 irreducible k-points): 13 s on 4 vCPUs (Intel Xeon).", "BoltzTraP2, band interpolation and search for valleys (8 atoms, 14 bands, 250 irreducible k-points): 12 s on 4 vCPUs (Intel Xeon).", "Together these used 27 vCPU-minutes."]}}